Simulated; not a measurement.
{"formula": "Sn3AsSe6", "space_group": "P2_1/m", "property": "Mössbauer parameters", "of": {"nucleus": "119Sn"}, "method": {"name": "r²SCAN+rVV10", "program": "dft", "known_error": "In our tests its isomer shifts missed 27 measured ones by 0.12 mm/s on average, and its splittings were typically a quarter off, and too large for tin(II)."}, "notes": ["The parameters are for atoms at rest. Velocities are for the γ ray of 23.87 keV. The splitting has the sign of eQVzz, for the excited level's tabulated quadrupole moment Q of −132 mb (Stone, IAEA, INDC(NDS)-0833, 2021). A site's number counts its element's sites in the structure's order.", "The isomer shift is against CaSnO₃ or SnO₂, from the density at the nucleus by a straight line that is fitted to the measured shifts of 27 sites. How well it ranks similar crystals hasn't been tested.", "Spin–orbit coupling is left out, which can move the gradients at and beside Sn. In our tests it moved some heavy elements' by next to nothing, and Bi's in Bi₂Se₃ by over half."], "values": {"sites": {"Sn1": {"isomer_shift_mm_per_s": 3.37, "quadrupole_splitting_mm_per_s": 0.64, "Vzz_1e21_V_per_m2": -7.47, "asymmetry": 0.49, "Vzz_axis": "at 58° to its shortest bond (to Se)"}, "Sn2": {"isomer_shift_mm_per_s": 2.63, "quadrupole_splitting_mm_per_s": -0.24, "Vzz_1e21_V_per_m2": 2.83, "asymmetry": 0.35, "Vzz_axis": "at 70° to its shortest bond (to Se)"}, "Sn3": {"isomer_shift_mm_per_s": 1.58, "quadrupole_splitting_mm_per_s": -0.04, "Vzz_1e21_V_per_m2": 0.5, "asymmetry": 0.2, "Vzz_axis": "at 48° to its shortest bond (to Se)"}}, "mean_isomer_shift_mm_per_s": 2.53}, "structure": {"cell": {"a": 9.443, "b": 3.892, "c": 14.243, "beta": 97.83}, "sites": [["Sn", "2e", 0.0499, 0.25, 0.1529], ["Sn", "2e", 0.4435, 0.25, 0.7263], ["Sn", "2e", 0.8504, 0.25, 0.4268], ["As", "2e", 0.6588, 0.25, 0.9529], ["Se", "2e", 0.1414, 0.25, 0.439], ["Se", "2e", 0.1507, 0.25, 0.7091], ["Se", "2e", 0.1654, 0.25, 0.9826], ["Se", "2e", 0.5395, 0.25, 0.1162], ["Se", "2e", 0.5586, 0.25, 0.4068], ["Se", "2e", 0.7514, 0.25, 0.7833]], "relaxed_in": "r²SCAN+rVV10", "starting_structure": "a calculated one from the Alexandria database"}, "ground_state": {"method": "r²SCAN+rVV10", "program": "dft", "energy_above_hull_meV_per_atom": 72, "magnetic_order": "none"}, "notes_on_the_results": {"notes": ["By Löwdin's projections, Sn1's valence shell holds 1.82 s and 1.83 p electrons, of which the p orbital along the axis of Vzz holds 0.68 electrons, and the two across it 0.57 each on average; Sn2's valence shell holds 1.58 s and 1.94 p electrons, of which the p orbital along the axis of Vzz holds 0.63 electrons, and the two across it 0.66 each on average; Sn3's valence shell holds 1.32 s and 2.05 p electrons, of which the p orbital along the axis of Vzz holds 0.68 electrons, and the two across it 0.69 each on average. These counts move charge from anions to cations, so they compare only between sites with like neighbours, and to about 0.03 electron. In our tests an imbalance of under 0.2 electron followed the gradient poorly. In a few test crystals an s electron was worth about +3.6 mm/s of shift, and a p electron −0.4."]}, "run_times": {"this_property": ["r²SCAN+rVV10 single point with electric field gradients, 2 runs (20 atoms): 38 s (192 k-points) and 67 s (378 k-points) on 16 vCPUs (AMD EPYC).", "r²SCAN+rVV10 single point (20 atoms, 192 k-points): 57 s on 16 vCPUs (AMD EPYC).", "Together these used 43 vCPU-minutes."]}}